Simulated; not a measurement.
{"formula": "SrYRh4", "space_group": "F-43m", "property": "plasma frequency and Fermi velocity", "method": {"name": "r²SCAN", "program": "The DFT code and BoltzTraP2 26.3.1", "known_error": "In our tests on 28 metals, its plasma frequencies missed the measured ones by 13% in the median and were mostly too high, most of all in the magnets Fe and FeSn, at 1.7 and 2.6 times the measured."}, "notes": ["BoltzTraP2 interpolated the bands from 72 irreducible k-points. The sums over the Fermi surface are at 300 K, without spin–orbit coupling. The plasma frequency is Drude's, unscreened. All electrons are taken to have one mean free path λ, which isn't calculated. Correlations that make electrons heavier are left out."], "structure": {"cell": {"a": 7.586}, "sites": [["Sr", "4a", 0, 0, 0], ["Y", "4c", 0.25, 0.25, 0.25], ["Rh", "16e", 0.6247, 0.6247, 0.6247]], "relaxed_in": "r²SCAN", "starting_structure": "a calculated one from the Alexandria database"}, "values": {"plasma_frequency_eV": 4.49, "rms_fermi_velocity_1e5_m_per_s": 4.62, "resistivity_times_mean_free_path_1e-16_ohm_m2": 12.0}, "ground_state": {"method": "r²SCAN", "program": "dft", "energy_above_hull_meV_per_atom": 12, "magnetic_order": "none"}, "notes_on_the_results": {"notes": ["On their own k-mesh, these sums have 0.66 states per eV and atom at the Fermi level."]}, "run_times": {"this_property": ["r²SCAN single point with band energies, 3 runs (6 atoms, 432 k-points): from 10 s (bands at 35 k-points) to 34 s (bands at 320 k-points) on 4 vCPUs (AMD EPYC), summing to 57 s.", "BoltzTraP2, band interpolation and Boltzmann transport, 2 runs (6 atoms, 4 bands): 5 s (35 irreducible k-points) and 6 s (72 irreducible k-points) on 4 vCPUs.", "Together these used 4.5 vCPU-minutes."]}}